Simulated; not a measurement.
{"formula": "C5H3BrOS", "space_group": "P2_1/c", "property": "band gap", "method": {"name": "HSE06, without phonons or spin–orbit coupling, but for the values that name the coupling", "program": "dft", "known_error": ""}, "notes": ["HSE06's band edges were sought on its k-mesh, at points where the ground state's bands lie at or near their edges, and where its own levels pointed to a narrower gap. So a place that symmetry doesn't fix is usually taken from those bands, and is only rough.", "Coordinates of k are in the reciprocal axes of the conventional cell."], "structure": {"cell": {"a": 4.058, "b": 8.447, "c": 16.957, "beta": 90.17}, "sites": [["C", "4e", 0.0159, 0.1795, 0.3908], ["C", "4e", 0.0892, 0.6782, 0.5779], ["C", "4e", 0.2167, 0.0633, 0.4302], ["C", "4e", 0.2662, 0.5893, 0.6337], ["C", "4e", 0.2968, 0.6628, 0.7058], ["H", "4e", 0.0368, 0.6417, 0.5181], ["H", "4e", 0.2871, 0.0953, 0.4913], ["H", "4e", 0.4163, 0.6196, 0.7586], ["O", "4e", 0.3094, 0.5608, 0.9002], ["S", "4e", 0.108, 0.6571, 0.206], ["Br", "4e", 0.4374, 0.1135, 0.1123]], "relaxed_in": "r²SCAN+rVV10", "starting_structure": "a measured one from the Crystallography Open Database"}, "values": {"band_gap_eV": 3.45, "gap_type": "indirect", "valence_top_at": "near k = (0.5, 0.47, 0)", "conduction_bottom_at": "Γ", "least_direct_gap_eV": 3.64, "least_direct_gap_at": "near k = (0.5, 0.33, 0)", "band_gap_with_spin_orbit_eV": 3.44}, "ground_state": {"method": "r²SCAN+rVV10", "program": "dft", "energy_above_hull_meV_per_atom": 317, "band_gap_eV": 2.69, "magnetic_order": "none"}, "notes_on_the_results": {"notes": ["The gap with spin–orbit coupling is HSE06's, less the 0.01 eV that the coupling takes from the gap in r²SCAN on this structure."]}, "run_times": {"this_property": ["HSE06 single point with band energies (44 atoms, 24 k-points, bands at 6 k-points): 55 s on 32 vCPUs (Intel Xeon).", "r²SCAN single point (44 atoms, 16 k-points): 31 s on 4 vCPUs (Intel Xeon).", "r²SCAN single point (44 atoms, 80 k-points): 7 s on 16 vCPUs (AMD EPYC).", "r²SCAN single point with band energies, 3 runs (44 atoms, 16 k-points): from 4 s (bands at 9 k-points) to 18 s (bands at 19 k-points) on 16 vCPUs, summing to 29 s.", "r²SCAN+SOC single point with band energies (44 atoms, 16 k-points, with a search for the band edges over many further k-points): 10 s on 16 vCPUs (AMD EPYC).", "Together these used 44 vCPU-minutes.", "Of these, the runs added for a study of the band edges with spin–orbit coupling (methods run: r²SCAN, r²SCAN+SOC) used 14 vCPU-minutes.", "A calculation may also rest on runs that weren't added for it."]}}